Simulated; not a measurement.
{"formula": "La2Ni3Sb4", "space_group": "P-4m2", "property": "band gap", "method": {"name": "HSE06, without phonons or spin–orbit coupling, but for the values that name the coupling", "program": "dft", "known_error": "In our tests HSE06 closed several narrow gaps, of up to 0.3 eV, and an optical one of 0.75 eV. A zero can also be false where the real crystal has a lower symmetry."}, "structure": {"cell": {"a": 4.397, "c": 10.47}, "sites": [["La", "2g", 0, 0.5, 0.2565], ["Ni", "1a", 0, 0, 0], ["Ni", "1b", 0.5, 0.5, 0], ["Ni", "1c", 0.5, 0.5, 0.5], ["Sb", "2g", 0, 0.5, 0.607], ["Sb", "2g", 0, 0.5, 0.8868]], "relaxed_in": "r²SCAN", "starting_structure": "a guess, made by putting other elements into a known structure and scaling its cell"}, "values": {"band_gap_eV": 0.0, "band_gap_with_spin_orbit_eV": 0.0}, "ground_state": {"method": "r²SCAN", "program": "dft", "energy_above_hull_meV_per_atom": 36, "band_gap_eV": 0.0, "band_gap_with_spin_orbit_eV": 0.0, "magnetic_order": "none"}, "notes_on_the_results": {"notes": ["When HSE06 is made self-consistent with spin–orbit coupling, there is still no gap."]}, "run_times": {"this_property": ["HSE06 single point with band energies (9 atoms, 72 k-points, bands at 3 k-points): 30 s on 16 vCPUs (AMD EPYC).", "r²SCAN+SOC single point with band energies (9 atoms, 128 k-points, with a search for the band edges over many further k-points): 20 s on 16 vCPUs (AMD EPYC).", "HSE06+SOC single point (9 atoms, 72 k-points): 3.5 min on 16 vCPUs (AMD EPYC).", "Together these used 69 vCPU-minutes."]}}